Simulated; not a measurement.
{"material": "amorphous SiO₂/largely crystalline HfO₂ with an oxide layer of 50% Bi and 50% Zr", "family": "dipole layers between amorphous silica and largely crystalline hafnia", "design": {"dopant": "Bi", "codopant": "Zr", "share": 50}, "added_cations_1e14_per_cm2": {"Bi": 3.63, "Zr": 3.63}, "method": "Learned potentials made this structure. NEP89 quenched the two films, and PET-MAD relaxed them, and then, with every mass set to 25 u, melted the middle of the stack at 5000 K, held it at 3200 K for 4.5 ps, cooled it to 1400 K in 9 ps and then to 100 K, and relaxed it. r²SCAN at 500 eV (PAW, Γ point, dipole correction) then relaxed it for up to 12 steps, towards 0.12 eV/Å. Atoms tagged 0 stayed where the potentials put them, and those tagged 2 moved as one body. The undoped stacks' and crystalline oxides' values were calculated beforehand in the DFT code, with the same PAW files. A threshold shift is the vacuum step of a blank, which is the same stack with a layer of HfO₂, less this stack's.", "check_against_measurements": "This method missed its check: for six elements, differences between mean shifts were 0.32 V off, where 0.25 was allowed and predicting no change gives 0.44. That supports a large change's direction, and not its size. The other quantities are unchecked. No measured shift was compared for Bi. No measured shift was compared for Zr.", "limits": "There is no silicon channel, gate metal or fixed charge, and the layer was put at the interface by hand. The potentials have no explicit long-range electrostatics. PET-MAD's energies favour large dipoles more than r²SCAN's do, so it probably exaggerates differences between layers. The slab's free faces can set its gap. The melt's height is fixed by an assumed volume for each oxide, which the added thickness mostly repeats.", "note": "This is one small glass. Its step scatters from glass to glass by 0.6 to 1.2 V, depending on the layer, so only the mean of many is a prediction. A state's shares are as the DFT code divides it among the atoms, and another division would give other shares.", "zero_of_the_shifts": "The blank only adds HfO₂ to HfO₂, which should shift nothing, yet its vacuum step lies 0.26 ± 0.05 V from that of the stack with no layer, for an unknown cause. So the zero of these shifts is unsure by about that much, and those from the blank were mostly more negative than the measured ones.", "threshold_shift_of_all_cells_V": {"mean": -0.333, "standard_error": 0.068, "cells": 127, "mean_from_the_stack_with_no_layer": -0.069}, "r2SCAN": {"vacuum_step_hafnia_less_silica_eV": -1.758, "slab_gap_eV": 4.127, "highest_filled_state_shares": {"O": 0.91, "Si": 0.0, "Hf": 0.02, "Bi": 0.05, "Zr": 0.01}, "lowest_empty_state_shares": {"O": 0.4, "Si": 0.0, "Hf": 0.59, "Bi": 0.0, "Zr": 0.0}, "threshold_shift_V": 0.187, "largest_force_left_eV_per_angstrom": 0.081, "dopants": {"Bi": {"effective_coordination_number": 3.46, "oxygen_bond_angstrom": 2.158, "share_of_its_oxygens_on_Si": 0.54, "share_of_its_oxygens_on_Hf": 0.15}, "Zr": {"effective_coordination_number": 4.53, "oxygen_bond_angstrom": 2.024, "share_of_its_oxygens_on_Si": 0.26, "share_of_its_oxygens_on_Hf": 0.53}}, "Si_O_Si_bridges": 42, "oxygens_on_one_Si": 12, "O_O_bonds": 0}, "structure_from_the_learned_potentials": {"cell_angstrom": [10.5, 10.5, 29.0], "elements": "O Si Si O O Si Si O O Si O O O O O O Si Si O O O O O Si O O O O O Si O O Si Si Si O O O O O Si O Si O O Si O Si O O O O O O Si Si Si O Si O Si O O O O O Si Si Si O O O O O O O Hf O O Hf Hf O Hf O Hf O O Hf O O O Hf O O Hf O Hf O O Hf O O O O Hf O O O Hf Hf O O O Hf O Hf O Hf O O O Hf O Hf O Hf O O O Hf O O Hf O O Hf O Hf O O O Hf O O O O O O O O O Bi Zr O O O Bi Bi Zr O Zr O O Bi Zr O", "tags": "0111011010010010000011001111000001011000110100110100011000110100110110001221211212112121121222211112112222122112222121112112211212111221221121221111111111111111111111", "positions_angstrom": [[3.617, 1.126, 7.156], [7.371, 8.218, 16.111], [7.706, 0.459, 11.646], [8.275, 0.874, 10.166], [2.63, 7.328, 5.33], [7.744, 5.416, 12.292], [1.574, 1.375, 10.556], [6.095, 4.151, 5.567], [8.509, 4.366, 13.264], [1.507, 3.139, 5.952], [9.418, 0.23, 5.784], [2.006, 8.166, 9.849], [2.141, 4.634, 5.713], [0.182, 6.115, 5.776], [6.11, 3.286, 10.016], [10.441, 2.784, 5.62], [6.279, 2.517, 5.757], [1.749, 6.162, 6.106], [7.219, 9.412, 6.635], [8.988, 1.961, 7.706], [1.431, 0.08, 11.455], [8.363, 9.546, 12.22], [2.459, 2.173, 5.056], [8.832, 9.543, 6.736], [6.276, 4.763, 12.288], [4.772, 8.393, 10.889], [8.414, 5.381, 10.783], [3.882, 10.044, 12.78], [9.32, 8.074, 6.34], [2.61, 7.685, 8.425], [4.846, 8.746, 6.096], [6.202, 2.205, 7.356], [6.778, 5.261, 6.557], [7.665, 8.466, 13.213], [9.443, 6.507, 6.712], [0.216, 1.414, 9.625], [8.103, 1.639, 12.675], [1.699, 2.822, 7.547], [9.465, 6.393, 8.343], [7.808, 2.2, 5.305], [1.429, 7.406, 11.194], [5.75, 6.017, 10.246], [3.26, 8.761, 5.873], [10.402, 7.022, 10.76], [5.09, 1.649, 5.04], [9.194, 1.832, 6.082], [2.851, 1.511, 9.589], [5.168, 9.45, 12.061], [9.324, 9.931, 8.235], [0.117, 4.518, 9.895], [3.969, 6.852, 8.739], [2.619, 8.9, 7.351], [6.53, 4.688, 8.057], [7.393, 6.636, 16.202], [5.476, 4.532, 10.898], [3.077, 2.262, 8.183], [6.088, 8.315, 7.003], [6.265, 6.781, 6.512], [9.739, 5.861, 9.855], [1.572, 2.671, 11.571], [3.602, 1.123, 5.526], [4.003, 4.071, 11.222], [8.343, 5.433, 6.212], [1.749, 6.509, 7.713], [6.116, 0.152, 11.488], [1.289, 8.191, 12.607], [5.746, 3.326, 8.434], [9.329, 0.908, 8.93], [5.161, 7.397, 9.68], [5.972, 8.356, 8.635], [3.092, 10.142, 5.023], [4.138, 3.494, 8.284], [1.655, 2.735, 16.096], [0.199, 7.933, 21.954], [0.248, 9.684, 23.908], [6.591, 6.405, 20.294], [1.614, 9.682, 22.434], [0.637, 7.649, 17.772], [6.766, 1.081, 15.101], [6.863, 2.676, 22.452], [7.79, 8.087, 19.395], [5.451, 0.93, 21.964], [5.987, 0.86, 19.744], [5.816, 8.147, 18.547], [9.454, 4.427, 23.544], [5.635, 0.689, 17.755], [8.306, 9.68, 23.974], [9.628, 4.581, 19.96], [1.395, 6.084, 20.303], [7.974, 4.426, 22.165], [0.467, 4.145, 18.574], [6.862, 6.177, 22.452], [3.049, 9.68, 23.968], [8.308, 6.18, 23.974], [1.613, 2.682, 22.431], [6.839, 9.621, 20.409], [4.646, 7.59, 20.02], [3.202, 7.983, 18.688], [6.654, 3.707, 15.42], [6.866, 9.678, 22.447], [3.441, 4.209, 14.26], [1.469, 9.746, 20.279], [5.492, 2.676, 23.924], [5.447, 4.425, 21.966], [1.612, 6.182, 22.433], [2.729, 7.933, 22.15], [2.926, 0.385, 17.604], [7.977, 7.928, 22.16], [9.453, 7.929, 23.544], [5.769, 4.417, 19.646], [5.614, 4.792, 17.707], [5.448, 7.921, 21.965], [8.307, 2.676, 23.977], [9.455, 0.929, 23.543], [5.493, 6.174, 23.924], [4.322, 9.423, 17.488], [0.197, 4.431, 21.952], [2.486, 0.795, 19.439], [9.403, 9.259, 19.844], [9.269, 6.688, 19.725], [0.25, 2.682, 23.909], [7.384, 0.36, 16.835], [6.55, 2.679, 20.381], [4.196, 4.43, 23.546], [5.492, 9.678, 23.915], [2.538, 4.402, 19.483], [4.092, 5.689, 20.012], [2.731, 0.93, 22.148], [9.3, 2.721, 20.445], [4.196, 7.929, 23.546], [1.488, 6.119, 15.308], [7.939, 0.904, 18.791], [9.62, 0.863, 19.953], [2.727, 4.434, 22.15], [0.249, 6.18, 23.91], [0.498, 7.911, 19.693], [0.202, 0.936, 21.952], [4.197, 0.929, 23.544], [4.144, 3.123, 19.296], [1.858, 2.618, 20.33], [7.98, 0.928, 22.157], [7.378, 4.803, 16.861], [3.05, 2.681, 23.96], [3.05, 6.183, 23.965], [6.071, 9.179, 16.154], [3.352, 8.409, 16.088], [2.339, 6.141, 11.585], [7.978, 6.919, 12.829], [8.177, 8.87, 17.407], [9.01, 1.598, 16.195], [0.419, 1.225, 18.523], [3.697, 3.478, 16.194], [0.056, 2.734, 17.081], [4.237, 10.236, 19.778], [7.966, 4.434, 18.777], [0.53, 4.472, 13.085], [1.927, 9.969, 13.361], [10.127, 5.757, 14.553], [7.955, 2.508, 14.578], [2.834, 5.028, 17.547], [2.564, 4.412, 12.527], [9.352, 4.187, 15.982], [6.067, 8.63, 13.146], [9.943, 3.344, 11.534], [2.267, 6.973, 16.9], [8.197, 8.651, 14.747]]}, "structure_after_r2SCAN": {"cell_angstrom": [10.5, 10.5, 29.0], "elements": "O Si Si O O Si Si O O Si O O O O O O Si Si O O O O O Si O O O O O Si O O Si Si Si O O O O O Si O Si O O Si O Si O O O O O O Si Si Si O Si O Si O O O O O Si Si Si O O O O O O O Hf O O Hf Hf O Hf O Hf O O Hf O O O Hf O O Hf O Hf O O Hf O O O O Hf O O O Hf Hf O O O Hf O Hf O Hf O O O Hf O Hf O Hf O O O Hf O O Hf O O Hf O Hf O O O Hf O O O O O O O O O Bi Zr O O O Bi Bi Zr O Zr O O Bi Zr O", "tags": "0111011010010010000011001111000001011000110100110100011000110100110110001221211212112121121222211112112222122112222121112112211212111221221121221111111111111111111111", "positions_angstrom": [[3.617, 1.126, 7.156], [7.309, 8.311, 15.893], [7.658, 0.482, 11.536], [8.208, 0.926, 10.072], [2.63, 7.328, 5.33], [7.732, 5.42, 12.185], [1.597, 1.366, 10.563], [6.095, 4.151, 5.567], [8.515, 4.395, 13.167], [1.507, 3.139, 5.952], [9.418, 0.23, 5.784], [1.969, 8.186, 9.826], [2.141, 4.634, 5.713], [0.182, 6.115, 5.776], [6.112, 3.292, 10.014], [10.441, 2.784, 5.62], [6.279, 2.517, 5.757], [1.749, 6.162, 6.106], [7.219, 9.412, 6.635], [8.988, 1.961, 7.706], [1.494, 0.102, 11.499], [8.334, 9.553, 12.03], [2.459, 2.173, 5.056], [8.832, 9.543, 6.736], [6.271, 4.758, 12.259], [4.704, 8.435, 10.848], [8.404, 5.352, 10.689], [3.897, 10.061, 12.818], [9.32, 8.074, 6.34], [2.61, 7.685, 8.425], [4.846, 8.746, 6.096], [6.202, 2.205, 7.356], [6.778, 5.261, 6.557], [7.668, 8.483, 13.045], [9.443, 6.507, 6.712], [0.213, 1.378, 9.65], [8.092, 1.646, 12.562], [1.699, 2.822, 7.547], [9.465, 6.393, 8.343], [7.808, 2.2, 5.305], [1.404, 7.448, 11.183], [5.757, 6.05, 10.257], [3.26, 8.761, 5.873], [10.384, 7.012, 10.768], [5.09, 1.649, 5.04], [9.194, 1.832, 6.082], [2.86, 1.494, 9.58], [5.135, 9.477, 12.018], [9.324, 9.931, 8.235], [0.166, 4.537, 9.867], [3.969, 6.852, 8.739], [2.619, 8.9, 7.351], [6.53, 4.688, 8.057], [7.285, 6.731, 15.95], [5.461, 4.547, 10.871], [3.077, 2.262, 8.183], [6.088, 8.315, 7.003], [6.265, 6.781, 6.512], [9.755, 5.858, 9.834], [1.586, 2.693, 11.536], [3.602, 1.123, 5.526], [3.977, 4.106, 11.147], [8.343, 5.433, 6.212], [1.749, 6.509, 7.713], [6.065, 0.186, 11.429], [1.212, 8.233, 12.591], [5.746, 3.326, 8.434], [9.333, 0.908, 8.914], [5.146, 7.418, 9.679], [5.972, 8.356, 8.635], [3.092, 10.142, 5.023], [4.138, 3.494, 8.284], [1.62, 2.88, 15.934], [0.104, 8.068, 21.71], [0.153, 9.82, 23.665], [6.495, 6.545, 20.057], [1.518, 9.818, 22.19], [0.556, 7.767, 17.532], [6.702, 1.141, 14.903], [6.767, 2.811, 22.209], [7.706, 8.206, 19.173], [5.356, 1.066, 21.72], [5.914, 0.989, 19.5], [5.744, 8.276, 18.304], [9.359, 4.562, 23.301], [5.578, 0.8, 17.514], [8.211, 9.816, 23.73], [9.515, 4.697, 19.739], [1.322, 6.244, 20.067], [7.879, 4.561, 21.922], [0.373, 4.276, 18.375], [6.767, 6.312, 22.208], [2.954, 9.816, 23.724], [8.213, 6.315, 23.73], [1.518, 2.817, 22.187], [6.736, 9.743, 20.168], [4.569, 7.736, 19.773], [3.152, 8.13, 18.408], [6.578, 3.75, 15.283], [6.77, 9.813, 22.204], [3.497, 4.363, 14.173], [1.384, 9.879, 20.031], [5.397, 2.811, 23.681], [5.352, 4.561, 21.722], [1.517, 6.318, 22.19], [2.633, 8.068, 21.906], [2.868, 0.542, 17.359], [7.882, 8.063, 21.917], [9.357, 8.064, 23.3], [5.664, 4.554, 19.409], [5.512, 4.936, 17.469], [5.353, 8.057, 21.722], [8.212, 2.811, 23.734], [9.359, 1.065, 23.299], [5.398, 6.31, 23.681], [4.249, 9.568, 17.225], [0.102, 4.567, 21.709], [2.402, 0.94, 19.192], [9.311, 9.386, 19.618], [9.183, 6.811, 19.49], [0.154, 2.817, 23.666], [7.34, 0.449, 16.62], [6.444, 2.812, 20.137], [4.1, 4.565, 23.302], [5.397, 9.814, 23.671], [2.436, 4.555, 19.263], [4.001, 5.834, 19.785], [2.636, 1.066, 21.904], [9.2, 2.836, 20.22], [4.101, 8.064, 23.302], [1.468, 6.231, 15.089], [7.873, 1.024, 18.572], [9.556, 0.984, 19.726], [2.632, 4.57, 21.906], [0.153, 6.315, 23.667], [0.406, 8.044, 19.452], [0.107, 1.071, 21.708], [4.102, 1.064, 23.301], [4.038, 3.264, 19.031], [1.774, 2.753, 20.102], [7.884, 1.064, 21.914], [7.301, 4.917, 16.646], [2.955, 2.817, 23.717], [2.955, 6.318, 23.722], [6.013, 9.27, 15.922], [3.227, 8.595, 15.811], [2.362, 6.221, 11.573], [7.984, 6.933, 12.691], [8.113, 8.95, 17.194], [8.968, 1.681, 15.98], [0.357, 1.352, 18.304], [3.707, 3.602, 16.091], [0.0, 2.863, 16.866], [4.152, 10.37, 19.526], [7.852, 4.564, 18.57], [0.527, 4.517, 12.996], [1.949, 9.953, 13.419], [10.093, 5.857, 14.378], [7.889, 2.577, 14.403], [2.759, 5.181, 17.347], [2.564, 4.476, 12.473], [9.284, 4.322, 15.847], [6.072, 8.614, 13.032], [9.976, 3.336, 11.457], [2.201, 7.118, 16.667], [8.202, 8.728, 14.57]]}, "run_times": ["melt and quench of 2 cells with the learned potential PET-MAD, 64 runs (166 atoms): 2,964 to 5,564 s each on 4 vCPUs (AMD EPYC).", "r²SCAN relaxation, 128 runs (166 atoms): 110 to 725 s each on 16 vCPUs (AMD EPYC, Intel Xeon).", "HSE06 single point, 4 runs (166 atoms): 494 to 808 s each on 16 vCPUs (AMD EPYC, Intel Xeon)."]}